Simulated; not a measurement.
{"formula": "C2H5ClCuO4", "space_group": "P2_1/c", "property": "electric field gradients and quadrupole couplings", "method": {"name": "r²SCAN+rVV10", "program": "dft", "known_error": "In our tests on 74 crystals, none a known magnet or with a U, 83 quadrupole couplings lay typically 10% from the measured ones, but small ones can be far off, and in four salts with nearly degenerate d orbitals Fe's Mössbauer splittings were mostly 1.6 to 3 times too large."}, "notes": ["The gradients are for atoms at rest. Vzz is the tensor's principal value of largest size. A coupling is the size of eQVzz/h, for the isotope's tabulated quadrupole moment Q (Stone, IAEA, INDC(NDS)-0833, 2021). A site's number counts its element's sites in the structure's order.", "The gradients are those of the magnetic state, whose order, uneven filling of the orbitals or slight distortion can give a site a gradient or an asymmetry that the structure's symmetry forbids. Where it makes a site's atoms differ, the largest is given. An NQR line leaves out the hyperfine field of that order, which would split it.", "Our tests had no ²H. Where water or a CH₃, NH₃ or NH₄ group turns, a measured coupling is an average, and can be far smaller.", "The remaining notes are on the crystal's structure and ground state.", "r²SCAN binds monovalent Cu in oxides too weakly against divalent Cu and the metal, by about 0.1 eV for each Cu atom in our test against measurement. So it makes Cu₂O unstable against CuO and Cu, though the real one is stable. r²SCAN binds monovalent Cu in halides too weakly against divalent Cu and the metal, by 0.3 to 0.5 eV for each Cu atom in our tests against measurement. So it makes the real CuCl, CuBr and CuI unstable, and halides with less Cu too stable.", "Without a U, the gap in r²SCAN+rVV10 of a compound with moments on an open d shell can be several times too narrow.", "r²SCAN+rVV10 can choose the wrong magnetic order, or give one to a crystal that really has none."], "caution": "Some of these results are doubtful; see the notes after them.", "structure": {"cell": {"a": 7.591, "b": 9.827, "c": 7.406, "beta": 110.13}, "sites": [["Cu", "4e", 0.2141, 0.1459, 0.3521], ["H", "4e", 0.019, 0.5617, 0.7133], ["H", "4e", 0.0937, 0.5228, 0.1837], ["H", "4e", 0.2923, 0.7017, -0.0135], ["H", "4e", 0.3708, 0.7712, 0.2201], ["H", "4e", 0.3998, 0.1406, 0.8475], ["C", "4e", 0.4123, 0.7083, 0.1205], ["C", "4e", 0.461, 0.5664, 0.1997], ["O", "4e", 0.0343, 0.0015, 0.3204], ["O", "4e", 0.3397, 0.0012, 0.7406], ["O", "4e", 0.3782, 0.0198, 0.2834], ["O", "4e", 0.4314, 0.2317, 0.9158], ["Cl", "4e", 0.056, 0.2177, 0.9852]], "relaxed_in": "r²SCAN+rVV10", "starting_structure": "a measured one from the Crystallography Open Database"}, "values": {"sites": {"Cu": {"Vzz_1e21_V_per_m2": -12.9, "asymmetry": 0.23, "Vzz_axis": "at 85° to its shortest bond (to O)", "isotope": "63Cu", "quadrupole_coupling_size_MHz": 68.7, "highest_NQR_line_MHz": 34.6}, "H1": {"Vzz_1e21_V_per_m2": 3.43, "asymmetry": 0.13, "isotope": "2H", "quadrupole_coupling_size_MHz": 0.237, "highest_NQR_line_MHz": 0.186}, "H2": {"Vzz_1e21_V_per_m2": 3.29, "asymmetry": 0.13, "isotope": "2H", "quadrupole_coupling_size_MHz": 0.227, "highest_NQR_line_MHz": 0.178}, "H3": {"Vzz_1e21_V_per_m2": 2.65, "asymmetry": 0.09, "isotope": "2H", "quadrupole_coupling_size_MHz": 0.183, "highest_NQR_line_MHz": 0.141}, "H4": {"Vzz_1e21_V_per_m2": 2.69, "asymmetry": 0.1, "isotope": "2H", "quadrupole_coupling_size_MHz": 0.186, "highest_NQR_line_MHz": 0.144}, "H5": {"Vzz_1e21_V_per_m2": 2.18, "asymmetry": 0.22, "isotope": "2H", "quadrupole_coupling_size_MHz": 0.151, "highest_NQR_line_MHz": 0.121}, "C1": {"Vzz_1e21_V_per_m2": 4.33, "asymmetry": 0.23}, "C2": {"Vzz_1e21_V_per_m2": 4.06, "asymmetry": 0.44}, "O1": {"Vzz_1e21_V_per_m2": -13.6, "asymmetry": 0.52, "isotope": "17O", "quadrupole_coupling_size_MHz": 8.45, "highest_NQR_line_MHz": 2.42}, "O2": {"Vzz_1e21_V_per_m2": -10.5, "asymmetry": 0.87, "isotope": "17O", "quadrupole_coupling_size_MHz": 6.49, "highest_NQR_line_MHz": 1.76}, "O3": {"Vzz_1e21_V_per_m2": 9.55, "asymmetry": 0.84, "isotope": "17O", "quadrupole_coupling_size_MHz": 5.91, "highest_NQR_line_MHz": 1.61}, "O4": {"Vzz_1e21_V_per_m2": -14.4, "asymmetry": 0.91, "isotope": "17O", "quadrupole_coupling_size_MHz": 8.93, "highest_NQR_line_MHz": 2.4}, "Cl": {"Vzz_1e21_V_per_m2": 11.2, "asymmetry": 0.63, "isotope": "35Cl", "quadrupole_coupling_size_MHz": 22.2, "highest_NQR_line_MHz": 11.8}}}, "ground_state": {"method": "r²SCAN+rVV10", "program": "dft", "energy_above_hull_meV_per_atom": 98, "magnetic_order": "ferromagnetic", "kind_of_order_is_decided_in_this_method": false}, "notes_on_the_results": {"notes": ["By Löwdin's projections, Cu's d orbitals hold 9.30 electrons, and dxy + dx²−y² − (dxz + dyz)/2 − dz² is −0.61, with z along the axis of Vzz. These counts move charge from anions to cations, so they compare only between sites with like neighbours, and to about 0.03 electron. A positive imbalance makes Vzz more positive, but uneven p orbitals, which aren't counted, often outweigh it.", "Where the asymmetry is near 1, Vzz's sign and axis say little.", "The remaining notes are on the crystal's structure and ground state.", "The magnetic order is undecided, since the lowest states are too close to rank with confidence."]}, "run_times": {"this_property": ["r²SCAN+rVV10 single point with electric field gradients (52 atoms, 72 k-points, spin-polarised): 59 s on 16 vCPUs (AMD EPYC).", "r²SCAN+rVV10 single point (52 atoms, 72 k-points, spin-polarised): 65 s on 16 vCPUs (AMD EPYC).", "Together these used 33 vCPU-minutes."]}}